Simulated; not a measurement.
{"formula": "Li4UF8", "space_group": "Pnma", "property": "electric field gradients and quadrupole couplings", "method": {"name": "r²SCAN+U (U = 1 eV on uranium)", "program": "dft", "known_error": "In our tests on 74 crystals, none a known magnet or with a U, 83 quadrupole couplings lay typically 10% from the measured ones, but small ones can be far off, and in four salts with nearly degenerate d orbitals Fe's Mössbauer splittings were mostly 1.6 to 3 times too large."}, "notes": ["The gradients are for atoms at rest. Vzz is the tensor's principal value of largest size. A coupling is the size of eQVzz/h, for the isotope's tabulated quadrupole moment Q (Stone, IAEA, INDC(NDS)-0833, 2021). A site's number counts its element's sites in the structure's order.", "Spin–orbit coupling is left out, which can move the gradients at and beside U. In our tests it moved some heavy elements' by next to nothing, and Bi's in Bi₂Se₃ by over half.", "The gradients are those of the magnetic state, whose order, uneven filling of the orbitals or slight distortion can give a site a gradient or an asymmetry that the structure's symmetry forbids. Where it makes a site's atoms differ, the largest is given. An NQR line leaves out the hyperfine field of that order, which would split it.", "The remaining notes are on the crystal's structure and ground state.", "The ground state's moments on uranium are the spins alone, without the orbital moments that spin–orbit coupling brings. The real moments on uranium, and their order, may be quite different, or they may vanish.", "In our tests on UO₂, CeO₂ and CeF₃, the gap in r²SCAN+U was about 1 to 3 eV too narrow (against the measured gaps in Chen and Kaltsoyannis, J. Phys. Chem. C 126, 11426, 2022; Lukens et al., Chemical Science, 2023; and Itoh et al., Journal of Luminescence, 2009).", "With spin–orbit coupling a gap in r²SCAN+U is usually too narrow, so it needn't be nearer the real one than the gap without.", "r²SCAN+U can choose the wrong magnetic order, or give one to a crystal that really has none."], "caution": "Some of these results are doubtful; see the notes after them.", "structure": {"cell": {"a": 9.717, "b": 10.038, "c": 5.777}, "sites": [["Li", "8d", 0.1019, 0.0787, 0.1283], ["Li", "8d", 0.1275, 0.0527, 0.6226], ["U", "4c", 0.3638, 0.25, 0.8698], ["F", "4c", 0.1883, 0.25, 0.6268], ["F", "4c", 0.2001, 0.25, 0.1308], ["F", "8d", 0.0174, 0.6093, 0.1329], ["F", "8d", 0.0175, 0.6134, 0.6141], ["F", "8d", 0.2406, 0.5305, 0.3774]], "relaxed_in": "r²SCAN+U (U = 1 eV on uranium)", "starting_structure": "a calculated one from the Materials Project"}, "values": {"sites": {"Li1": {"Vzz_1e21_V_per_m2": 0.037, "asymmetry": 0.65, "Vzz_axis": "at 72° to its shortest bond (to F)", "isotope": "7Li", "quadrupole_coupling_size_MHz": 0.036, "highest_NQR_line_MHz": 0.019}, "Li2": {"Vzz_1e21_V_per_m2": -0.041, "asymmetry": 0.87, "Vzz_axis": "at 32° to its shortest bond (to F)", "isotope": "7Li", "quadrupole_coupling_size_MHz": 0.04, "highest_NQR_line_MHz": 0.022}, "U": {"Vzz_1e21_V_per_m2": null}, "F1": {"Vzz_1e21_V_per_m2": -2.89, "asymmetry": 0.82}, "F2": {"Vzz_1e21_V_per_m2": -2.32, "asymmetry": 0.92}, "F3": {"Vzz_1e21_V_per_m2": 2.99, "asymmetry": 0.46}, "F4": {"Vzz_1e21_V_per_m2": 3.22, "asymmetry": 0.7}, "F5": {"Vzz_1e21_V_per_m2": -1.49, "asymmetry": 0.96}}}, "ground_state": {"method": "r²SCAN+U", "program": "dft", "energy_above_hull_meV_per_atom": 13, "magnetic_order": "ferromagnetic", "kind_of_order_is_decided_in_this_method": false}, "notes_on_the_results": {"notes": ["In 10²¹ V/m², Vzz comes out as −21.2 (asymmetry 0.34) at U. That isn't given as a value, since the f shell may be partly filled, and this calculation can't be relied on for which of its orbitals are filled.", "Where the asymmetry is near 1, Vzz's sign and axis say little.", "The remaining notes are on the crystal's structure and ground state.", "The magnetic order is undecided, since the lowest states are too close to rank with confidence.", "The electrons with a U may settle in several states, and this is the lowest that a search found in this cell.", "The ground state's band edges weren't searched for again with spin–orbit coupling, so its gap with that may be too wide."]}, "run_times": {"this_property": ["r²SCAN+U single point with electric field gradients (52 atoms, 72 k-points, spin-polarised): 70 s on 16 vCPUs (AMD EPYC)."]}}